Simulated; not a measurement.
{"formula": "NdIrGe2", "space_group": "Immm", "property": "Bader charges", "method": {"name": "r²SCAN, with Bader's analysis of the density", "program": "our DFT code", "known_error": "In our tests on ten compounds of lanthanides with 4f in the core, our DFT code's charge on the lanthanide was 0.03 to 0.08 e higher than VASP's, and no other element's differed by more."}, "notes": ["Sites are numbered by element in the order of the structure's list, and are given only where an element's atoms differ by 0.05 e or more.", "A Bader charge is not an oxidation state: in a salt it's usually smaller, and in an alloy it also counts how the atoms share the space.", "Our own script averages the atoms' charges, and gives any maximum of the density on a bond between two like atoms of a non-metal or metalloid to those atoms.", "Electrons between the atoms, as in an electride, count as an atom's unless the density has a maximum there.", "The values leave out spin–orbit coupling.", "The remaining notes are on the crystal's structure and ground state.", "Nd is calculated as trivalent, with its 4f electrons held in the core, so their moment and levels are left out. Its PAW file is pslibrary's, regenerated with an added f projector that was set by agreement with VASP.", "The ground state's values with spin–orbit coupling are our DFT code's without it, plus the changes that VASP finds in r²SCAN, since our DFT code can't add it with our PAW files that hold 4f electrons in the core."], "caution": "The crystal's structure or ground state is in some doubt; see the notes after the results.", "structure": {"cell": {"a": 4.374, "b": 8.95, "c": 16.222}, "sites": [["Nd", "4g", 0, 0.241, 0], ["Nd", "4i", 0, 0, 0.2068], ["Ir", "8l", 0, 0.2469, 0.3536], ["Ge", "4i", 0, 0, 0.4218], ["Ge", "4j", 0.5, 0, 0.0773], ["Ge", "8l", 0, 0.3447, 0.1992]], "relaxed_in": "r²SCAN", "starting_structure": "a calculated one from the Materials Project"}, "values": {"mean_charges_e": {"Nd": 1.59, "Ir": -1.28, "Ge": -0.15}, "charges_of_unlike_sites_e": {"Nd1": 1.65, "Nd2": 1.54, "Ge1": -0.11, "Ge2": -0.56, "Ge3": 0.03}, "mean_basin_volumes_Å3": {"Nd": 19.1, "Ir": 22.8, "Ge": 18.8}}, "ground_state": {"method": "r²SCAN", "program": "our DFT code", "energy_above_hull_meV_per_atom": 0, "magnetic_order_without_4f_moments": "none"}, "notes_on_the_results": {"notes": ["The remaining notes are on the crystal's structure and ground state.", "Learned potentials relaxed some other structures of this formula and put them higher, and DFT didn't calculate them, so one may still be lower."]}, "run_times": {"this_property": ["Our DFT code, r²SCAN single point with Bader charges (16 atoms, 288 k-points): 23 s on 16 vCPUs (AMD EPYC)."]}}